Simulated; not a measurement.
{"formula": "RbPTeSe3", "space_group": "C2/m", "property": "plasma frequency and Fermi velocity", "method": {"name": "r²SCAN+rVV10", "program": "Our DFT code and BoltzTraP2 26.3.1", "known_error": "In our tests on 28 metals, its plasma frequencies missed the measured ones by 13% in the median and were mostly too high, most of all in the magnets Fe and FeSn, at 1.7 and 2.6 times the measured."}, "notes": ["BoltzTraP2 interpolated the bands from 3455 irreducible k-points. The sums over the Fermi surface are at 300 K, without spin–orbit coupling. The plasma frequency is Drude's, unscreened. All electrons are taken to have one mean free path λ, which isn't calculated. Correlations that make electrons heavier are left out."], "caution": "Some of these results are doubtful; see the notes after them.", "structure": {"cell": {"a": 12.623, "b": 6.937, "c": 8.77, "beta": 114.37}, "sites": [["Rb", "4i", 0.1997, 0, 0.7655], ["P", "4i", 0.4835, 0, 0.3642], ["Te", "4g", 0, 0.2427, 0], ["Se", "4i", 0.3001, 0, 0.2142], ["Se", "8j", 0.0836, 0.2436, 0.3472]], "relaxed_in": "r²SCAN+rVV10", "starting_structure": "a calculated one from the Alexandria database"}, "values": {"plasma_frequency_eV": 2.51, "rms_fermi_velocity_1e5_m_per_s": 4.72, "resistivity_times_mean_free_path_1e-16_ohm_m2": 46.4, "lowest_plasma_frequency_eV": 0.61, "highest_plasma_frequency_eV": 4.15, "resistivity_times_mean_free_path_along_best_axis_1e-16_ohm_m2": 19.6, "resistivity_times_mean_free_path_along_worst_axis_1e-16_ohm_m2": 326}, "ground_state": {"method": "r²SCAN+rVV10", "program": "our DFT code", "energy_above_hull_meV_per_atom": 20, "magnetic_order": "none"}, "repeats": [{"of": "a sum over the Fermi surface", "report": ["Fermi surface at 300 K, on the structure that our DFT code relaxed, by BoltzTraP2 on VASP's bands in r²SCAN+rVV10 without spin–orbit coupling.", "The plasma frequency is 4.15 eV along b, 1.17 at 3° from the normal to the ab plane and 0.61 at 3° from a, with a root mean square of 2.52. The root-mean-square velocity is 4.73 × 10⁵ m/s. On its own k-mesh and at 300 K, this sum has 0.32 states per eV and atom at the Fermi level.", "With one mean free path for all electrons, the resistivity times that path is 19.6 × 10⁻¹⁶ Ω m² along b, 94.4 at 6° from the normal to the ab plane and 325 at 6° from a, with a harmonic mean of 46.3.", "Each run chooses its own uniform k-mesh, which here has 13,440 points, so part of any difference from another run may be the mesh's."], "run_times": {"this_calculation": ["BoltzTraP2, band interpolation and Boltzmann transport, 4 runs (12 atoms, 4 bands): from 3 s (72 irreducible k-points) to 9 s (1,340 irreducible k-points) on 4 vCPUs (Intel Xeon), summing to 18 s.", "BoltzTraP2, band interpolation and Boltzmann transport (12 atoms, 4 bands, 3,455 irreducible k-points): 28 s on 32 vCPUs (AMD EPYC)."]}}], "notes_on_the_results": {"notes": ["The plasma frequency is 4.15 eV along b, 1.17 at 3° from the normal to the ab plane and 0.61 at 3° from a, with a root mean square of 2.51. On their own k-mesh, these sums have 0.32 states per eV and atom at the Fermi level.", "The resistivity times λ is 19.6 × 10⁻¹⁶ Ω m² along b, 94.3 at 6° from the normal to the ab plane and 326 at 6° from a, with a harmonic mean of 46.4.", "Its free electrons move almost only along one direction. Such a metal often opens a gap by a Peierls distortion, which needs a larger cell or less symmetry than the relaxation allows."]}, "run_times": {"this_property": ["Our DFT code, r²SCAN+rVV10 single point with band energies, 10 runs (12 atoms, 144 k-points): from 17 s (bands at 72 k-points) to 93 s (bands at 1,727 k-points) on 16 vCPUs (Intel Xeon), summing to 8.2 min.", "BoltzTraP2, band interpolation and Boltzmann transport, 4 runs (12 atoms, 4 bands): from 2 s (72 irreducible k-points) to 7 s (1,340 irreducible k-points) on 4 vCPUs (Intel Xeon), summing to 14 s.", "BoltzTraP2, band interpolation and Boltzmann transport (12 atoms, 4 bands, 3,455 irreducible k-points): 32 s on 32 vCPUs (AMD EPYC).", "Together these used 2.5 vCPU-hours."]}}